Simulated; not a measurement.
{"formula": "CaAu7", "space_group": "Fm-3m", "property": "relaxed structure and formation energy", "method": {"name": "r²SCAN", "program": "dft", "known_error": "On alloys and other crystals with few anions or none in our tests, it missed measured formation enthalpies by 0.05 eV per atom and volumes by 1.5% on average. Its competing phases and elements may have used any of our builds. Put on one zero, their energies agreed within 0.13 meV per atom in nine of ten, but about one magnetic run in fifty ended in another state."}, "notes": ["A learned potential took the relaxation's first steps, and DFT finished it. No distortion of lower symmetry was looked for, except any that an order of spins or orbitals brings, so the crystal may be unstable against one.", "The values with spin–orbit coupling rest on a further run, with no atom moved. All the others leave it out.", "The hull is built from a list of measured and predicted phases of these elements, in the same method. Most of those were relaxed by a learned potential and then loosely by DFT, which in a few left the potential's cell as it was.", "In our tests the cohesive energies of 22 transition metals missed by 0.4 eV per atom on average, and a compound carries its elements' errors in proportion.", "The states at the Fermi level are averaged over about 0.1 eV.", "A label such as Au1 counts that element's sites, in the structure's order.", "The formation energy is relative to fcc Ca and fcc Au.", "Our list of phases has no other structure of this formula, so none was compared."], "values": {"formation_energy_eV_per_atom": -0.233, "energy_above_hull_meV_per_atom": 107, "cohesive_energy_eV_per_atom": 3.49, "band_gap_eV": 0.0, "states_at_fermi_level_per_eV_per_atom": 0.38, "unenhanced_sommerfeld_coefficient_mJ_per_K2_per_mol_of_atoms": 0.9, "density_g_per_cm3": 16.0, "volume_Å3_per_atom": 18.41, "magnetic_order": "none", "formation_energy_with_spin_orbit_eV_per_atom": -0.23, "band_gap_with_spin_orbit_eV": 0.0, "states_at_fermi_level_with_spin_orbit_per_eV_per_atom": 0.37, "dimensions_of_bonding": 3, "is_polar": false, "nearest_neighbours_Å": {"Au–Au": 2.96, "Ca–Au": 2.96}, "neighbours": {"Ca": "12 Au at 2.96 Å [cuboctahedron]", "Au1": "12 Au at 2.96 Å [cuboctahedron]", "Au2": "2 Ca at 2.96 Å and 10 Au at 2.96 Å [cuboctahedron]"}, "lowest_mixture_of_other_formulas": [{"formula": "CaAu6", "space_group": "C2/c", "share_of_atoms": 0.875, "formation_energy_eV_per_atom": -0.388, "structure_is_from": "OQMD"}, {"formula": "Au", "share_of_atoms": 0.125}], "energy_above_that_mixture_meV_per_atom": 107}, "structure": {"cell": {"a": 8.383}, "sites": [["Ca", "4a", 0, 0, 0], ["Au", "4b", 0.5, 0.5, 0.5], ["Au", "24d", 0, 0.25, 0.25]], "relaxed_in": "r²SCAN", "before_relaxation": {"source": "a calculated one from the Alexandria database", "space_group": "Fm-3m", "cell": {"a": 8.473}, "sites": [["Ca", "4a", 0, 0, 0], ["Au", "4b", 0.5, 0.5, 0.5], ["Au", "24d", 0, 0.25, 0.25]]}}, "notes_on_the_results": {"notes": ["No lower state came from starting with parallel spins."]}, "run_times": {"relaxation_and_ground_state": ["The learned potential PET-MAD, first guess at the structure, which DFT may not use (8 atoms): 14 s on 4 vCPUs (AMD EPYC).", "r²SCAN single point, 5 runs (8 atoms): from 6 s (6×6×6 k-mesh, light settings) to 12 s (4×4×4 k-mesh, spin-polarised) on 4 vCPUs, summing to 41 s.", "r²SCAN relaxation (8 atoms, 7×7×7 k-mesh, 5 steps): 11 s on 4 vCPUs (Intel Xeon).", "r²SCAN single point with band energies (8 atoms, 7×7×7 k-mesh, bands at 68 k-points): 15 s on 4 vCPUs (Intel Xeon).", "r²SCAN single point with density of states (8 atoms, 5×5×5 k-mesh, 10×10×10 k-mesh for the density of states): 12 s on 4 vCPUs (Intel Xeon).", "r²SCAN+SOC single point with density of states (8 atoms, 5×5×5 k-mesh, 10×10×10 k-mesh for the density of states): 10 s on 16 vCPUs (Intel Xeon).", "Together these used 8.9 vCPU-minutes."]}}